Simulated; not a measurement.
{"formula": "CdIn4P4Se", "space_group": "R3m", "property": "point defect", "of": {"defect": "N on Se's site"}, "method": {"name": "r²SCAN+rVV10 supercell at one k-point, searched from several starting structures in PBEsol, corrected for its size, and set against HSE06's band edges", "program": "VASP 6.6.1, with our DFT code for the band edges and the permittivity, and pydefect 0.10.1 for the correction", "known_error": "Twenty-four acceptors' levels were 0.26 eV from measured ones on average, and mostly too deep; formation energies were 0.5 eV off for Schottky and Frenkel pairs, nearly all in halides, and a like calculation of neutral oxygen vacancies was 0.8 eV off."}, "notes": ["Charges from +1 to −1 were calculated, in a supercell of 70 atoms whose images lie 11.1 Å apart. There, at one mean-value k-point, away from Γ, VASP relaxed ten defect structures with PBEsol, and then, with r²SCAN+rVV10, the best at each charge that the defect held. A relaxation stops, often at its first step in the second functional, once it is predicted to gain under 4 meV more in the first or 8 meV in the second, and that gain is counted. One that runs out of steps may have up to 50 meV left. The size correction (after Kumagai and Oba) uses a static permittivity of 12.1 to 12.2 by axis.", "N₂ is taken as no richer than at 1000 K and 1 bar, and all else is at 0 K.", "Only the nearest neighbours are listed, so longer bonds may be left out."], "caution": "Some of these results are doubtful; see the notes after them.", "structure": {"cell": {"a": 4.178, "c": 51.618}, "sites": [["Cd", "3a", 0, 0, 0], ["In", "3a", 0, 0, 0.1957], ["In", "3a", 0, 0, 0.3977], ["In", "3a", 0, 0, 0.5945], ["In", "3a", 0, 0, 0.7967], ["P", "3a", 0, 0, 0.0484], ["P", "3a", 0, 0, 0.2455], ["P", "3a", 0, 0, 0.4475], ["P", "3a", 0, 0, 0.8464], ["Se", "3a", 0, 0, 0.645]], "relaxed_in": "r²SCAN+rVV10", "starting_structure": "a calculated one, made by putting other elements into a structure from the Materials Project or the Crystallography Open Database and relaxing it with the learned potential PET-OMat"}, "values": {"host_band_gap_eV": 1.25, "stable_charges": [0, -1], "transition_levels": [{"charges": "0/-1", "above_valence_band_eV": 0.06, "below_conduction_band_eV": 1.19, "kind": "shallow acceptor"}], "formation_energy_with_fermi_level_at_valence_band_top_eV": {"0": 2.7, "-1": 2.76}, "formation_energy_with_fermi_level_in_mid_gap_eV": 2.14, "growth_for_these_energies": {"favours_the_defect": "most", "chemical_potentials_from_elements_at_0_K_eV": {"N": -1.03, "Se": -1.45}, "in_equilibrium_with": ["the phases into which the crystal would decompose, in its place", "elemental Cd", "N₂ gas at 1000 K and 1 bar", "solid CdSe from the Materials Project"]}}, "ground_state": {"method": "r²SCAN+rVV10", "program": "our DFT code", "energy_above_hull_meV_per_atom": 11, "magnetic_order": "none"}, "notes_on_the_results": {"notes": ["Aligned by the mean electrostatic potential, HSE06's valence-band top lies 0.22 eV below r²SCAN+rVV10's, and its conduction-band bottom 0.13 eV above r²SCAN+rVV10's, whose gap is 0.90 eV with the supercell's settings. Unless it is said below, a deep level stays put while those edges move, so its depth changes by that edge's shift.", "The level (0/−1) is shallow: no deeper state of its hole was found by a search that began in PBEsol, and a hydrogen-like model with a calculated band mass of 0.61 free-electron masses binds it by roughly 0.056 eV.", "At a charge of −1, it has 1 In at 2.13 Å and 3 Cd at 2.21 Å, where Se had 1 In at 2.61 Å and 3 Cd at 2.66 Å.", "These energies put the crystal 11 meV per atom above its competing phases of other formulas, which is within the functional's error, so it is taken as level with them, which narrows the chemical potentials' range or fixes them.", "With the Fermi level at the valence-band top, the formation energy is 4.00 eV at a charge of +1. By these runs that charge is never stable, and in a larger cell the defect may not keep it.", "The remaining notes are on the crystal's structure and ground state.", "At its size, the gap in r²SCAN+rVV10 is typically 20 to 40% too narrow, by our tests, and can be under half the real one."]}, "run_times": {"this_property": ["Our DFT code, r²SCAN single point, 2 runs (10 atoms): 10 s (49 k-points) and 15 s (196 k-points) on 4 vCPUs.", "Our DFT code, r²SCAN single point with band energies, 2 runs (10 atoms, 121 k-points): 14 s (bands at 3 k-points) and 24 s (bands at 72 k-points) on 4 vCPUs (AMD EPYC).", "Our DFT code, HSE06 single point with band energies (10 atoms, 100 k-points, bands at 1 k-point): 2.1 min on 16 vCPUs (AMD EPYC).", "Our DFT code, r²SCAN single point with band energies (10 atoms, 100 k-points, bands at 4 k-points): 13 s on 4 vCPUs (AMD EPYC).", "Our DFT code, r²SCAN DFPT Γ-point phonons, permittivity and Born charges with their ground state (10 atoms, 121 k-points, 484-point k-mesh for the density and further k-points of its own for the field's response): 2.1 min on 16 vCPUs (AMD EPYC).", "pydefect, finite-size charge corrections, 9 runs: 3 to 4 s each on 4 vCPUs (AMD EPYC), summing to 28 s.", "Its runs, timed or not, include those on the perfect crystal, and any on an element, but not those behind its hull of competing phases."]}}